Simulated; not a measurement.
{"formula": "Na(CH4ON2)Cl·H2O", "space_group": "C2", "property": "spin–orbit splittings at the band edges", "method": {"name": "r²SCAN with spin–orbit coupling", "program": "dft", "known_error": "In our tests on 11 semiconductors with no atom heavier than tellurium, r²SCAN's split-off energies were typically 5% under the measured ones (in Carrier and Wei, arXiv:cond-mat/0403409), while its gaps are usually too narrow, and its spin splittings have had only one test against measurement (Sakano et al., arXiv:1205.3005)."}, "notes": ["The bands, and so the gap, were made self-consistent with spin–orbit coupling, with no atom moved.", "Coordinates of k are in the reciprocal axes of the conventional cell.", "The remaining notes are on the crystal's structure and ground state.", "The gap in r²SCAN+rVV10 is typically 20 to 30% too narrow, by our tests."], "values": {"r²SCAN_gap_without_the_coupling_eV": 5.62, "r²SCAN_gap_with_the_coupling_eV": 5.62, "valence_top_at": "near k = (0.94, 0.4, 0)", "conduction_bottom_at": "Γ", "valence_spin_splitting_meV": 0, "conduction_spin_splitting_meV": 0, "conduction_spin_splitting_coefficient_α_eV_Å": "under 0.05"}, "structure": {"cell": {"a": 18.275, "b": 5.074, "c": 6.353, "beta": 109.27}, "sites": [["Na", "4c", 0, 0, 0.2379], ["C", "4c", 0.1622, 0.7943, 0.1704], ["O", "2a", 0, 0.3517, 0], ["O", "2b", 0, 0.6836, 0.5], ["O", "4c", 0.0895, 0.8001, 0.0839], ["N", "4c", 0.1976, 0.6233, 0.3338], ["N", "4c", 0.2073, 0.963, 0.105], ["H", "4c", 0.0433, 0.4763, 0.0413], ["H", "4c", 0.0441, 0.563, 0.5461], ["H", "4c", 0.165, 0.4971, 0.389], ["H", "4c", 0.1823, 0.0683, 0.9642], ["H", "4c", 0.2559, 0.6006, 0.3861], ["H", "4c", 0.2343, 0.4527, 0.8289], ["Cl", "4c", 0.117, 0.2161, 0.6066]], "relaxed_in": "r²SCAN+rVV10", "starting_structure": "a measured one from the Crystallography Open Database"}, "ground_state": {"method": "r²SCAN+rVV10", "program": "dft", "energy_above_hull_meV_per_atom": 20, "magnetic_order": "none"}, "notes_on_the_results": {"notes": ["Without the coupling, neither edge is a threefold level that lies clear of the other bands, so no split-off energy is given.", "Spins at the valence edge: the band's two branches lie within 1 meV of each other. The edge is a valley away from the k-points at which time reversal makes them meet, so it has no linear coefficient.", "Spins at the conduction edge: the band's two branches lie within 1 meV of each other. Near Γ they have no splitting that is linear in k, or one with a coefficient under 0.05 eV Å.", "The remaining notes are on the crystal's structure and ground state.", "Its volume ends 6% smaller than in the measured structure from which it began. The calculation leaves out thermal and zero-point expansion."]}, "run_times": {"this_property": ["r²SCAN single point (26 atoms, 36 k-points): 12 s on 4 vCPUs (AMD EPYC).", "r²SCAN single point (26 atoms, 144 k-points): 9 s on 16 vCPUs (AMD EPYC).", "r²SCAN single point with band energies (26 atoms, 36 k-points, bands at 86 k-points): 14 s on 16 vCPUs (AMD EPYC).", "r²SCAN single point with band energies (26 atoms, 36 k-points, bands at 14 k-points): 16 s on 4 vCPUs (AMD EPYC).", "r²SCAN+SOC single point with band energies (26 atoms, 36 k-points, with a search for the band edges over many further k-points): 46 s on 16 vCPUs (AMD EPYC).", "Together these used 20 vCPU-minutes."]}}